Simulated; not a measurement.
{"material": "amorphous B₀.₈Sn₀.₂O₁.₆ on 4H-SiC", "family": "amorphous insulators on GaN and silicon carbide", "design": {"channel": "4H-SiC", "host": "B", "guest": "Sn", "share": 0.2, "nitrogen": 0}, "what": "one cell of amorphous B₀.₈Sn₀.₂O₁.₆", "formula": "Sn10B40O80", "method": "Quenched from the melt with the learned potential PET-MAD, which also gave the vibrations, and relaxed with its cell in r²SCAN (our DFT code). The gap with vibrations is from one snapshot, so its difference from the gap at rest is noisy. A gap is at Γ. It passes over one filled level for every 20 anions, and up to as many empty ones that are spread over fewer than ten atoms. The optical permittivity is from r²SCAN in VASP.", "check_against_measurements": {"summary": "Barriers for holes were compared with 18 photoemission values from three groups, mostly of simple oxides on GaN. A change of insulator within one group's values was 0.63 eV off, against 1.03 eV for predicting no change, but among the metal oxides alone it was hardly better than predicting no change. Barriers for electrons failed the same check (1.6 eV off, no better than no change), and oxynitrides, the interface's own dipole and the other properties are unchecked.", "properties": {"barrier for holes": {"bar": "missed, with an error in a change of 0.63 eV, where 0.5 was allowed and predicting no change gives 1.03", "least_change_taken_as_resolved": "0.65 eV"}}, "failed": {"barrier for electrons": "an error in a change of 1.63 eV, against a bar of 0.50 and 1.60 for predicting no change"}}, "known_limit": "Against 12 measured cases on GaN and SiC, ten of this method's conduction edges were within about 0.8 eV, as often high as low. MgO's was about 3 eV too low, and that of an oxide of Al and Ti 1.5 eV too high. So a change in the barrier for electrons between insulators was no better than predicting none.", "caveats": ["By our own rule, a cell is partly crystallised if its cations' strongest Bragg peak is over half a perfect crystal's. Glassy ones have 0.15 to 0.4 of it, and some lie between.", "The hybrid's gaps of these glasses can miss those of real films by about 2 eV either way. Silica's is 9.9 eV against a measured 8.9 (Afanas'ev and Stesmans, 2000), and MgO's barriers on GaN are 2.3 eV for holes and 0.1 for electrons, against a measured 1.2 and 2.8 (Supardan and colleagues, 2019)."], "quench_ps": 14.4, "partly_crystallised": false, "density_g_cm3": 2.647, "optical_permittivity_zz": 2.375, "gap_ev": {"r2scan": 3.708, "hse06": 4.871, "dielectric_dependent_pbe0": 7.435, "dielectric_dependent_pbe0_with_vibrations": 7.136}, "cations": {"B": {"anions_around": 2.95, "median_bond_angstrom": 1.365}, "Sn": {"anions_around": 4.9, "median_bond_angstrom": 1.974}}, "largest_force_left_ev_angstrom": 0.038, "structure_from_learned_potential": {"lattice_angstrom": [[12.205, 0.0, 0.0], [0.0, 12.205, 0.0], [0.0, 0.0, 12.205]], "sites_fractional": [["O", 0.0491, 0.2983, 0.6818], ["O", 0.1133, 0.4567, 0.4844], ["O", 0.2772, 0.3913, 0.6587], ["O", 0.9712, 0.8444, 0.1268], ["B", 0.9045, 0.043, 0.4232], ["O", 0.2031, 0.1339, 0.5944], ["O", 0.9332, 0.0394, 0.6877], ["O", 0.9216, 0.5852, 0.5507], ["O", 0.6485, 0.7097, 0.2414], ["B", 0.2423, 0.2553, 0.9273], ["O", 0.5126, 0.8441, 0.2742], ["Sn", 0.8793, 0.3426, 0.8582], ["Sn", 0.5989, 0.9274, 0.7196], ["B", 0.4952, 0.1365, 0.6374], ["B", 0.9897, 0.4945, 0.2038], ["B", 0.3668, 0.4465, 0.6937], ["O", 0.1045, 0.7846, 0.8719], ["O", 0.9376, 0.4656, 0.1087], ["B", 0.9719, 0.5033, 0.0093], ["B", 0.9048, 0.3415, 0.2988], ["O", 0.6993, 0.7796, 0.9076], ["O", 0.8132, 0.977, 0.4245], ["O", 0.4988, 0.6899, 0.4936], ["O", 0.8856, 0.805, 0.9112], ["B", 0.1627, 0.6021, 0.2501], ["B", 0.2966, 0.2711, 0.1113], ["O", 0.5485, 0.8529, 0.5867], ["O", 0.4818, 0.1763, 0.1694], ["O", 0.3988, 0.638, 0.1888], ["O", 0.9873, 0.7076, 0.3972], ["O", 0.8912, 0.4777, 0.7408], ["B", 0.959, 0.1076, 0.9352], ["O", 0.6795, 0.8539, 0.3685], ["O", 0.4371, 0.2104, 0.356], ["Sn", 0.5491, 0.6429, 0.1336], ["B", 0.8498, 0.5815, 0.7523], ["O", 0.3016, 0.2302, 0.2151], ["B", 0.356, 0.4066, 0.9815], ["O", 0.984, 0.6109, 0.9862], ["O", 0.583, 0.5235, 0.6707], ["B", 0.7205, 0.1495, 0.1646], ["B", 0.3072, 0.1005, 0.5707], ["O", 0.9863, 0.0216, 0.3501], ["O", 0.2023, 0.1937, 0.8453], ["O", 0.7464, 0.9905, 0.7232], ["O", 0.5089, 0.375, 0.28], ["B", 0.3225, 0.7199, 0.1921], ["O", 0.3652, 0.3591, 0.0849], ["B", 0.5594, 0.4376, 0.7399], ["O", 0.6361, 0.3983, 0.8089], ["O", 0.3484, 0.8289, 0.1726], ["O", 0.5868, 0.1878, 0.5987], ["B", 0.9277, 0.1588, 0.1852], ["O", 0.205, 0.5406, 0.3333], ["B", 0.5308, 0.0721, 0.1597], ["O", 0.4591, 0.9873, 0.1551], ["O", 0.6978, 0.2564, 0.1749], ["B", 0.6598, 0.6034, 0.6767], ["O", 0.5493, 0.3279, 0.4636], ["O", 0.6414, 0.0659, 0.1518], ["B", 0.5671, 0.7457, 0.5621], ["B", 0.6176, 0.271, 0.5307], ["O", 0.8237, 0.2435, 0.7484], ["O", 0.7249, 0.3009, 0.5382], ["O", 0.957, 0.0046, 0.9224], ["O", 0.2839, 0.8383, 0.4307], ["O", 0.2153, 0.6933, 0.2091], ["B", 0.1007, 0.0329, 0.1471], ["B", 0.7875, 0.8049, 0.9695], ["O", 0.9084, 0.137, 0.4824], ["O", 0.5343, 0.853, 0.8471], ["B", 0.6149, 0.8015, 0.2931], ["Sn", 0.3419, 0.7196, 0.5191], ["O", 0.9563, 0.441, 0.2962], ["O", 0.458, 0.3909, 0.7303], ["O", 0.0681, 0.5729, 0.1989], ["Sn", 0.0441, 0.8746, 0.9876], ["Sn", 0.5734, 0.3502, 0.1335], ["O", 0.0141, 0.1051, 0.1368], ["B", 0.8941, 0.7797, 0.7985], ["B", 0.5868, 0.792, 0.9246], ["B", 0.6467, 0.3559, 0.9132], ["O", 0.9532, 0.2098, 0.9382], ["O", 0.6136, 0.5031, 0.1037], ["O", 0.7505, 0.3509, 0.9545], ["O", 0.2127, 0.5675, 0.9474], ["Sn", 0.9182, 0.1942, 0.6307], ["O", 0.3668, 0.5579, 0.6863], ["O", 0.3904, 0.169, 0.6069], ["O", 0.1484, 0.0124, 0.2468], ["B", 0.8551, 0.9653, 0.7112], ["B", 0.8148, 0.3327, 0.4786], ["O", 0.8161, 0.3309, 0.3683], ["B", 0.441, 0.8847, 0.1989], ["B", 0.0962, 0.005, 0.3452], ["O", 0.503, 0.0542, 0.7105], ["O", 0.944, 0.2559, 0.2379], ["O", 0.3432, 0.7492, 0.6776], ["Sn", 0.207, 0.2559, 0.697], ["O", 0.3509, 0.6635, 0.8498], ["Sn", 0.0177, 0.4628, 0.6157], ["O", 0.3295, 0.0056, 0.5175], ["O", 0.142, 0.9819, 0.0565], ["O", 0.8362, 0.88, 0.256], ["O", 0.6545, 0.6952, 0.614], ["O", 0.9072, 0.3481, 0.5427], ["O", 0.2316, 0.6069, 0.5133], ["O", 0.996, 0.4291, 0.927], ["O", 0.1109, 0.546, 0.7223], ["B", 0.7789, 0.9014, 0.3481], ["B", 0.9552, 0.6476, 0.4711], ["B", 0.182, 0.535, 0.444], ["O", 0.9195, 0.6699, 0.7746], ["B", 0.8641, 0.8515, 0.1536], ["O", 0.2304, 0.2253, 0.0352], ["O", 0.8863, 0.8538, 0.7201], ["O", 0.3951, 0.5089, 0.9613], ["O", 0.7816, 0.8315, 0.0763], ["O", 0.2994, 0.35, 0.9027], ["O", 0.7416, 0.6007, 0.7531], ["O", 0.5583, 0.3216, 0.9733], ["O", 0.8265, 0.1119, 0.1661], ["B", 0.403, 0.2029, 0.2499], ["B", 0.2555, 0.9414, 0.4601], ["O", 0.533, 0.7452, 0.009], ["O", 0.1546, 0.9824, 0.4369], ["B", 0.3176, 0.582, 0.919], ["B", 0.4998, 0.3058, 0.3666], ["B", 0.3528, 0.657, 0.7384], ["Sn", 0.0855, 0.622, 0.8596]]}, "structure_after_r2scan": {"lattice_angstrom": [[12.793, -0.433, -0.004], [-0.433, 11.324, -0.034], [-0.004, -0.034, 12.574]], "sites_fractional": [["O", 0.0467, 0.2847, 0.6866], ["O", 0.1015, 0.4456, 0.4813], ["O", 0.2722, 0.3929, 0.6881], ["O", 0.9387, 0.8465, 0.1288], ["B", 0.9324, 0.0298, 0.4279], ["O", 0.2116, 0.117, 0.6244], ["O", 0.9079, 0.0035, 0.6886], ["O", 0.9356, 0.5904, 0.5591], ["O", 0.6226, 0.737, 0.2499], ["B", 0.2342, 0.2403, 0.9418], ["O", 0.5113, 0.8916, 0.2938], ["Sn", 0.8803, 0.3422, 0.8609], ["Sn", 0.577, 0.9213, 0.7127], ["B", 0.4876, 0.1376, 0.6254], ["B", 0.9868, 0.5101, 0.2102], ["B", 0.3674, 0.4455, 0.7143], ["O", 0.0669, 0.7988, 0.8541], ["O", 0.9357, 0.4888, 0.1143], ["B", 0.97, 0.5394, 0.0222], ["B", 0.9168, 0.3323, 0.2982], ["O", 0.6768, 0.7966, 0.9124], ["O", 0.8323, 0.9763, 0.4295], ["O", 0.4817, 0.6675, 0.4803], ["O", 0.855, 0.7914, 0.9236], ["B", 0.1665, 0.6106, 0.2608], ["B", 0.314, 0.2603, 0.1105], ["O", 0.534, 0.8299, 0.5864], ["O", 0.5203, 0.2108, 0.1674], ["O", 0.3991, 0.6345, 0.1912], ["O", 0.0069, 0.7379, 0.4228], ["O", 0.8893, 0.4539, 0.7282], ["B", 0.9579, 0.114, 0.9508], ["O", 0.673, 0.8821, 0.3793], ["O", 0.4683, 0.2563, 0.3421], ["Sn", 0.5409, 0.6617, 0.1342], ["B", 0.8422, 0.5592, 0.7332], ["O", 0.3382, 0.2154, 0.2072], ["B", 0.3403, 0.4179, 0.9869], ["O", 0.0064, 0.6532, 0.0068], ["O", 0.578, 0.4923, 0.6523], ["B", 0.7473, 0.1644, 0.1495], ["B", 0.3064, 0.0963, 0.582], ["O", 0.9973, 0.0079, 0.3448], ["O", 0.1795, 0.179, 0.8649], ["O", 0.7221, 0.9851, 0.7045], ["O", 0.5844, 0.4121, 0.2744], ["B", 0.3325, 0.7236, 0.1972], ["O", 0.3646, 0.368, 0.0826], ["B", 0.5526, 0.4167, 0.735], ["O", 0.6293, 0.3782, 0.7979], ["O", 0.3664, 0.8404, 0.1785], ["O", 0.5794, 0.1849, 0.5836], ["B", 0.9428, 0.1546, 0.1776], ["O", 0.2011, 0.5497, 0.3448], ["B", 0.5552, 0.0972, 0.1489], ["O", 0.4786, 0.0089, 0.1457], ["O", 0.7434, 0.2827, 0.1551], ["B", 0.6579, 0.577, 0.6383], ["O", 0.6146, 0.3308, 0.4444], ["O", 0.6588, 0.0848, 0.1362], ["B", 0.5555, 0.7218, 0.546], ["B", 0.6424, 0.2477, 0.5155], ["O", 0.8378, 0.2143, 0.7644], ["O", 0.7474, 0.2304, 0.5235], ["O", 0.9529, 0.0055, 0.9296], ["O", 0.2716, 0.8228, 0.4275], ["O", 0.2288, 0.6983, 0.2137], ["B", 0.0981, 0.0176, 0.1429], ["B", 0.7615, 0.8108, 0.9767], ["O", 0.9643, 0.1142, 0.5], ["O", 0.5179, 0.8457, 0.8406], ["B", 0.6019, 0.8345, 0.306], ["Sn", 0.3419, 0.7163, 0.5202], ["O", 0.9463, 0.4496, 0.2962], ["O", 0.4491, 0.3808, 0.7471], ["O", 0.0715, 0.5872, 0.2126], ["Sn", 0.0144, 0.8506, 0.9924], ["Sn", 0.6215, 0.3739, 0.1245], ["O", 0.0202, 0.0968, 0.1288], ["B", 0.8579, 0.758, 0.8153], ["B", 0.5694, 0.8023, 0.9252], ["B", 0.6494, 0.358, 0.9035], ["O", 0.9528, 0.226, 0.9573], ["O", 0.627, 0.5409, 0.0836], ["O", 0.752, 0.3723, 0.9377], ["O", 0.1889, 0.5657, 0.941], ["Sn", 0.9153, 0.1695, 0.6383], ["O", 0.3837, 0.5658, 0.7082], ["O", 0.3922, 0.1753, 0.597], ["O", 0.1479, 0.0094, 0.2387], ["B", 0.8183, 0.9402, 0.7106], ["B", 0.832, 0.2917, 0.4742], ["O", 0.8399, 0.2922, 0.3681], ["B", 0.4515, 0.9103, 0.2059], ["B", 0.1028, 0.9998, 0.3364], ["O", 0.4888, 0.0523, 0.7008], ["O", 0.9662, 0.255, 0.2351], ["O", 0.334, 0.7593, 0.6713], ["Sn", 0.1926, 0.2471, 0.7209], ["O", 0.3121, 0.6832, 0.8434], ["Sn", 0.018, 0.4541, 0.6127], ["O", 0.3193, 0.9966, 0.5237], ["O", 0.1273, 0.9503, 0.0601], ["O", 0.8141, 0.8822, 0.2578], ["O", 0.6461, 0.6716, 0.5749], ["O", 0.9077, 0.3291, 0.5465], ["O", 0.2456, 0.5765, 0.5257], ["O", 0.9753, 0.4727, 0.9277], ["O", 0.0999, 0.5485, 0.7205], ["B", 0.7761, 0.9109, 0.3539], ["B", 0.9713, 0.6666, 0.4887], ["B", 0.1812, 0.5245, 0.4505], ["O", 0.8923, 0.6459, 0.7978], ["B", 0.8388, 0.8572, 0.1562], ["O", 0.2431, 0.2011, 0.0446], ["O", 0.8254, 0.8215, 0.7361], ["O", 0.3672, 0.5328, 0.9628], ["O", 0.7573, 0.84, 0.0803], ["O", 0.2842, 0.3476, 0.9143], ["O", 0.748, 0.5759, 0.6947], ["O", 0.574, 0.3286, 0.9769], ["O", 0.8408, 0.1128, 0.1543], ["B", 0.4376, 0.2274, 0.2425], ["B", 0.2497, 0.9344, 0.4567], ["O", 0.5173, 0.7655, 0.0134], ["O", 0.1635, 0.9859, 0.4235], ["B", 0.2888, 0.595, 0.9154], ["B", 0.5571, 0.3352, 0.3537], ["B", 0.3418, 0.6693, 0.7404], ["Sn", 0.0721, 0.6248, 0.8549]]}, "run_times": ["r²SCAN and HSE06 on the channel's crystal in our DFT code (8 atoms): 8 s on 16 vCPUs (Intel Xeon).", "melt, quench and vibrations of the glass with PET-MAD, 6 runs (130 atoms): 2,606 to 3,241 s each on 4 vCPUs (AMD EPYC).", "r²SCAN relaxation of the glass in our DFT code, 6 runs (130 atoms): 393 to 1,575 s each on 16 vCPUs (Intel Xeon).", "levels of the glass in our DFT code, once with HSE06 and twice with dielectric-dependent PBE0, 6 runs (130 atoms): 357 to 1,425 s each on 16 vCPUs (Intel Xeon).", "melt and quench of the insulator on the channel with PET-MAD, 10 runs (297 atoms): 639 to 1,884 s each on 16 vCPUs (AMD EPYC, Intel Xeon).", "r²SCAN relaxation of the stack in our DFT code, 10 runs (393 atoms): 293 to 904 s each on 16 vCPUs (Intel Xeon)."]}